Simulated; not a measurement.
{"formula": "AuSc6S4", "space_group": "Cmcm", "property": "electric field gradients and quadrupole couplings", "method": {"name": "r²SCAN", "program": "dft", "known_error": "These runs use's own PAW data, which differ from the ground state's."}, "notes": ["The gradients are for atoms at rest. Vzz is the tensor's principal value of largest size. A coupling is the size of eQVzz/h, for the isotope's tabulated quadrupole moment Q (Stone, IAEA, INDC(NDS)-0833, 2021). A site's number counts its element's sites in the structure's order.", "Spin–orbit coupling is left out, which can move the gradients at and beside Au. In our tests it moved some heavy elements' by next to nothing, and Bi's in Bi₂Se₃ by over half."], "caution": "Some of these results are doubtful; see the notes after them.", "values": {"sites": {"Au": {"Vzz_1e21_V_per_m2": -19.0, "asymmetry": 0.97, "Vzz_axis": "along c", "isotope": "197Au", "quadrupole_coupling_size_MHz": 252, "highest_NQR_line_MHz": 144}, "Sc1": {"Vzz_1e21_V_per_m2": -1.19, "asymmetry": 0.09, "isotope": "45Sc", "quadrupole_coupling_size_MHz": 6.34, "highest_NQR_line_MHz": 1.36}, "Sc2": {"Vzz_1e21_V_per_m2": -0.07, "asymmetry": 0.26, "isotope": "45Sc", "quadrupole_coupling_size_MHz": 0.371, "highest_NQR_line_MHz": 0.079}, "Sc3": {"Vzz_1e21_V_per_m2": 0.39, "asymmetry": 0.3, "isotope": "45Sc", "quadrupole_coupling_size_MHz": 2.09, "highest_NQR_line_MHz": 0.444}, "Sc4": {"Vzz_1e21_V_per_m2": -1.41, "asymmetry": 0.67, "isotope": "45Sc", "quadrupole_coupling_size_MHz": 7.48, "highest_NQR_line_MHz": 1.53}, "S1": {"Vzz_1e21_V_per_m2": -0.66, "asymmetry": 0.78, "isotope": "33S", "quadrupole_coupling_size_MHz": 1.1, "highest_NQR_line_MHz": 0.605}, "S2": {"Vzz_1e21_V_per_m2": -0.28, "asymmetry": 0.91, "isotope": "33S", "quadrupole_coupling_size_MHz": 0.474, "highest_NQR_line_MHz": 0.267}}}, "structure": {"cell": {"a": 3.652, "b": 12.114, "c": 18.816}, "sites": [["Au", "4c", 0, 0.1647, 0.25], ["Sc", "4a", 0, 0, 0], ["Sc", "4c", 0, 0.8396, 0.25], ["Sc", "8f", 0, 0.2732, 0.0872], ["Sc", "8f", 0, 0.4509, 0.6639], ["S", "8f", 0, 0.0885, 0.6233], ["S", "8f", 0, 0.3607, 0.5403]], "relaxed_in": "r²SCAN", "starting_structure": "a calculated one from the Alexandria database"}, "ground_state": {"method": "r²SCAN", "program": "dft", "energy_above_hull_meV_per_atom": 0, "magnetic_order": "none"}, "notes_on_the_results": {"notes": ["By Löwdin's projections in the DFT code, Au's d orbitals hold 9.54 electrons, and dxy + dx²−y² − (dxz + dyz)/2 − dz² is −0.01, with z along the axis of Vzz. These counts move charge from anions to cations, so they compare only between sites with like neighbours, and to about 0.03 electron. A positive imbalance makes Vzz more positive, but uneven p orbitals, which aren't counted, often outweigh it.", "The gradient at Au is less sure than the known error says. Those of linear gold(I) were 11 to 38% too small, and those of square-planar gold(III) up to 1.9 mm/s off, most of all where the measured one is near zero.", "At Sc1, Sc2, Sc3, Sc4, S1 and S2, a coarser mesh of k-points may change the gradient by up to a quarter, or by 0.04 × 10²¹ V/m² where it is small.", "Where the asymmetry is near 1, Vzz's sign and axis say little."]}, "run_times": {"this_property": ["r²SCAN single point with electric field gradients (22 atoms, 540 k-points): 1.8 min on 4 vCPUs (Intel Xeon).", "r²SCAN single point with electric field gradients on a coarser k-mesh as a check (22 atoms, 216 k-points): 1.9 min on 4 vCPUs (Intel Xeon).", "r²SCAN single point (22 atoms, 216 k-points): 27 s on 16 vCPUs (AMD EPYC).", "Together these used 22 vCPU-minutes."]}}